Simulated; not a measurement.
{"what": "Decomposition of SiBr3I in the gas", "formula": "SiBr3I", "about": "The first step by which one uncharged molecule falls into two, in the gas, which competes with atomic layer deposition. Routes of several steps, chains of radicals, reactions between molecules and those on surfaces weren't searched, and any of them can be far faster. The molecule is a precursor, a co-reactant or a possible by-product of a cycle that deposits a conductor, and may never have been made. Formulas show which atoms are joined, and no multiple bonds.", "method": {"program": "The DFT code, in Gaussian basis sets, with all electrons and scalar relativity (X2C), but for the values that are marked as in plane waves.", "search": "The learned potential OrbMol-v2 searched each species' shapes, conformers and spins. It also ranked the breaking of every bond outside a ring, and the usual eliminations, in which an atom or group moves through a ring of up to six to another that then leaves. It sought the saddles of up to six with low products. DFT followed the loss of each ligand from a metal, and what the potential found likeliest of the rest. Retro-ene steps, those that break two bonds of a ring, and most within one alkyl group weren't searched.", "structures": "The lowest few forms of each low spin, and the saddles, were relaxed in PBE0-D3(BJ), which also gave the harmonic vibrations. That used x2c-TZVPPall on C and H, and the energies' basis on other atoms.", "energies": "Single points on those structures, each with a search for lower electronic states, in x2c-TZVPPall (quadruple zeta from K on) with added diffuse functions, and with no counterpoise correction. Open shells are unrestricted, and so is a singlet where that lowers it. Each species has the spin that is lowest in ωB97M-V, which is the main method, and a saddle has the molecule's. ωB97M(2) is a double hybrid, which can fail badly for a partly filled d shell.", "CCSD(T)": "On restricted Hartree–Fock orbitals, in x2c-TZVPPall, plus MP2's change on going to x2c-QZVPPall with added diffuse functions. Hf to Hg instead have cc-pwCVTZ-PP and cc-pwCVQZ-PP, with core potentials. The valence is correlated, with any shells just under it. It isn't extrapolated to a complete basis.", "plane_waves": "Four functionals that are used on metals' surfaces are shown for comparison, and enter no rate. They are PAW single points on the same structures and spins, with 10 Å or more between periodic images, and cutoffs centred on 510 or 570 eV. RPBE has no dispersion, and optB88-vdW is close kin to rev-vdW-DF2, so their agreement shows little.", "thermal_terms": "An ideal gas of rigid rotors with unscaled harmonic vibrations, in one conformer. The entropy of modes under about 100 cm⁻¹ is damped by Grimme's formula. All the methods share these terms, and the spin–orbit shift.", "charges_and_bond_orders": "Intrinsic charges come from the DFT code's own form of intrinsic atomic orbitals, and bond orders are Wiberg–Mayer indices in similar orbitals.", "rates": "A channel with a saddle has transition-state theory's rate, with no tunnelling. One without is a rough ceiling, as no path was calculated: the equilibrium constant, times the rate at which its products would rejoin at every collision of hard spheres 5 Å across. That ceiling and kT/h cap every channel. A barrier to rejoining, a change of spin or the need to line up can make the real rate lower by powers of ten. Each is then slowed to 100 Pa of N2 by Lindemann and Hinshelwood's formula, with strong collisions and harmonic states. They're forward rates alone, and an error of 10 kJ/mol changes one 8-fold at 300 °C. The shared entropies' error can be tenfold too, and isn't in the spread."}, "check_against_measurements": "On 36 measured main-group bond enthalpies (nearly all to H, halogens or alkyls, and none of them to Ga or In), ωB97M-V is off by a mean of 10 kJ/mol (3.1%), and passes the marks that were set beforehand. Against 5 measured rates of silanes' and aluminium alkyls' eliminations at high pressure, the rates were off by a mean factor of 18.1 in ωB97M-V, 19.8 in PBE0-D3(BJ) and 86.0 in r²SCAN-D4. As free-energy barriers, in ωB97M-V, 8 differences between them of over 0.2 eV (0.68 on average) were 29% off, and 100% had the right sign. So ωB97M-V missed our pass mark (tenfold, with differences under 50% off and 85% right in sign). No transition metal's rate was checked, nor the slowing at low pressure.", "searched": {"starts_of_the_molecule": 16, "channels_ranked_by_the_learned_potential": 4, "saddles_sought": 0, "saddles_that_it_found": 0}, "channels": [{"reaction": "SiBr3I → SiBr3 + I", "how": "a covalent bond breaks", "products_less_the_molecule": {"enthalpy_at_298_K_kJ_per_mol": {"ωB97M-V": 279.7, "PBE0-D3(BJ)": 278.4, "r²SCAN-D4": 268.7, "ωB97M(2)": 290.9, "CCSD(T)": 287.3}, "agreement": "They agree on its sign, and span 22 kJ/mol, or 8% of ωB97M-V's.", "the_same_in_plane_waves": {"rev-vdW-DF2": 266.8, "r²SCAN+rVV10": 272.0, "optB88-vdW": 263.5, "RPBE": 237.8}, "spin–orbit_shift_within_those_kJ_per_mol (self-consistent two-component PBE0's)": -31.3, "PBE0-D3(BJ)_entropy_at_298_K_and_1_bar_J_per_mol_K": 141}, "ceiling_on_the_forward_rate_at_300_°C": {"log10_per_s_in_100_Pa_of_N2": {"ωB97M-V": -9.9, "PBE0-D3(BJ)": -9.8, "r²SCAN-D4": -9.0, "ωB97M(2)": -10.8, "CCSD(T)": -10.5}, "in_ωB97M-V": {"at_high_pressure": {"log10_per_s": -8.4, "Arrhenius_energy_kJ_per_mol": 279, "log10_of_the_prefactor_per_s": 17.1}, "log10_of_the_share_of_10_Pa_of_this_reactant_that_this_step_alone_would_split_at_equilibrium": -7.0}}}, {"reaction": "SiBr3I → SiBr2I + Br", "how": "a covalent bond breaks", "products_less_the_molecule": {"enthalpy_at_298_K_kJ_per_mol": {"ωB97M-V": 355.1, "PBE0-D3(BJ)": 348.6, "r²SCAN-D4": 344.7, "ωB97M(2)": 363.3, "CCSD(T)": 359.4}, "agreement": "They agree on its sign, and span 19 kJ/mol, or 5% of ωB97M-V's.", "the_same_in_plane_waves": {"rev-vdW-DF2": 338.2, "r²SCAN+rVV10": 348.4, "optB88-vdW": 334.4, "RPBE": 308.6}, "spin–orbit_shift_within_those_kJ_per_mol (self-consistent two-component PBE0's)": -16.0, "PBE0-D3(BJ)_entropy_at_298_K_and_1_bar_J_per_mol_K": 152}, "ceiling_on_the_forward_rate_at_300_°C": {"log10_per_s_in_100_Pa_of_N2": {"ωB97M-V": -16.0, "PBE0-D3(BJ)": -15.4, "r²SCAN-D4": -15.1, "ωB97M(2)": -16.7, "CCSD(T)": -16.3}, "in_ωB97M-V": {"at_high_pressure": {"log10_per_s": -14.7, "Arrhenius_energy_kJ_per_mol": 354, "log10_of_the_prefactor_per_s": 17.6}, "log10_of_the_share_of_10_Pa_of_this_reactant_that_this_step_alone_would_split_at_equilibrium": -10.2}}}], "these_channels_together": {"conditions": "10 Pa of the vapour in 100 Pa of N2. In ωB97M-V at 300 °C the fastest is SiBr3I → SiBr3 + I, which has only a ceiling. It's for single molecules, with no oligomer counted.", "fastest_of_them_at_300_°C": "the same in every method", "log10_of_the_ceiling_on_the_forward_rate_per_s": {"100 °C": {"ωB97M-V": -22.6, "PBE0-D3(BJ)": -22.4, "r²SCAN-D4": -21.2, "ωB97M(2)": -24.1, "CCSD(T)": -23.6}, "200 °C": {"ωB97M-V": -14.8, "PBE0-D3(BJ)": -14.7, "r²SCAN-D4": -13.7, "ωB97M(2)": -15.9, "CCSD(T)": -15.6}, "300 °C": {"ωB97M-V": -9.9, "PBE0-D3(BJ)": -9.8, "r²SCAN-D4": -9.0, "ωB97M(2)": -10.8, "CCSD(T)": -10.5}, "400 °C": {"ωB97M-V": -6.6, "PBE0-D3(BJ)": -6.5, "r²SCAN-D4": -5.8, "ωB97M(2)": -7.3, "CCSD(T)": -7.1}}, "spread_across_methods_in_powers_of_ten": {"100 °C": 2.9, "200 °C": 2.2, "300 °C": 1.8, "400 °C": 1.5}, "°C_at_which_the_ceiling_on_the_forward_rate_reaches_0.01_per_s": {"ωB97M-V": 620, "PBE0-D3(BJ)": 620, "r²SCAN-D4": 590, "ωB97M(2)": 660, "CCSD(T)": 645}, "°C_at_which_SiBr3I → SiBr3 + I_alone_would_split_1%_of_10_Pa_of_its_reactant_at_equilibrium": {"ωB97M-V": 665, "PBE0-D3(BJ)": 660, "r²SCAN-D4": 630, "ωB97M(2)": 700, "CCSD(T)": 690}}, "species": [{"species": "SiBr3I", "spin_in_ωB97M-V": "singlet", "in_PBE0-D3(BJ)": {"bond_lengths_Å": {"Si–Br": [2.2], "Si–I": [2.42]}, "dipole_moment_D": 0.28, "highest_filled_level_eV": -8.11, "orbital_gap_eV": 6.07, "zero_point_energy_kJ_per_mol": 13.0, "entropy_at_298_K_J_per_mol_K": 393, "atoms_Å": "Br 0.000 0.000 0.000; Si 0.242 -0.640 -2.086; Br -1.742 -0.919 -2.985; Br 1.326 -2.550 -2.132; I 1.473 1.036 -3.320"}}, {"species": "SiBr3", "spin_in_ωB97M-V": "doublet", "in_PBE0-D3(BJ)": {"bond_lengths_Å": {"Si–Br": [2.21]}, "atoms_Å": "Br 0.000 0.000 0.000; Si -1.022 -0.839 -1.774; Br -1.176 -3.039 -1.588; Br -3.040 0.046 -1.972"}}, {"species": "I", "spin_in_ωB97M-V": "doublet"}, {"species": "Br", "spin_in_ωB97M-V": "doublet"}, {"species": "SiBr2I", "spin_in_ωB97M-V": "doublet", "in_PBE0-D3(BJ)": {"bond_lengths_Å": {"Si–Br": [2.22], "Si–I": [2.44]}, "atoms_Å": "Br 0.000 0.000 0.000; Si 1.790 -1.168 -0.582; Br 1.254 -3.313 -0.725; I 3.587 -0.842 1.038"}}], "relaxed_again_in_plane_waves": {"method": "From the same search, relaxed in rev-vdW-DF2 with the spin held, and with vibrations by finite differences. Its entropy is harmonic, at 1 bar, with softer modes raised to 50 cm⁻¹.", "species": [{"species": "SiBr3I", "in_rev-vdW-DF2": {"spin": "singlet", "entropy_at_298_K_J_per_mol_K": 404, "wavenumbers_cm⁻¹_(imaginary_as_negative)": "73 74 113 118 118 212 426 460 460"}}]}, "run_times": ["search over shapes, conformers and spins, with the learned potential OrbMol-v2, 3 runs (4 to 5 atoms): 14 to 20 s each on 4 vCPUs (AMD EPYC).", "rev-vdW-DF2 relaxations and vibrations in plane waves, in the DFT code (5 atoms): 441 s on 8 vCPUs (AMD EPYC).", "single points in four functionals in plane waves, in the DFT code, 6 runs (1 to 5 atoms): 61 to 297 s each on 8 vCPUs (AMD EPYC).", "PBE0-D3(BJ) relaxations and vibrations, in the DFT code, 5 runs (1 to 5 atoms): 6 to 648 s each on 4 vCPUs (AMD EPYC).", "single points in four functionals, with PBE0's charges and bond orders, in the DFT code, 5 runs (1 to 5 atoms): 5 to 98 s each on 4 vCPUs (AMD EPYC).", "survey of the ways to fall apart, with the learned potential OrbMol-v2 (5 atoms): 23 s on 4 vCPUs (AMD EPYC).", "PBE0 single points without and with spin–orbit coupling, in the DFT code, 5 runs (1 to 5 atoms): 3 to 64 s each on 4 vCPUs (AMD EPYC).", "CCSD(T) in a triple-zeta basis, and MP2 in a quadruple-zeta one, in the DFT code (5 atoms): 40 s on 16 vCPUs (AMD EPYC).", "CCSD(T) in a triple-zeta basis, and MP2 in a quadruple-zeta one, in the DFT code, 2 runs (4 atoms): 144 to 152 s each on 8 vCPUs (AMD EPYC).", "CCSD(T) in a triple-zeta basis, and MP2 in a quadruple-zeta one, in the DFT code, 2 runs (1 atoms): 4 to 5 s each on 4 vCPUs (AMD EPYC)."]}